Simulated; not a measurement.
{"formula": "CuSiO3", "space_group": "Pmma", "property": "core-level shift in X-ray photoemission", "of": {"line": "Si 2p", "reference": "silicon, in space group 227"}, "method": {"name": "r²SCAN without spin–orbit coupling, with a core electron taken out of one atom in a supercell of 80 atoms, and the valence electrons relaxed (ΔSCF). Our own script subtracts the reference crystal's result", "program": "VASP 6.6.1, with our DFT code and pydefect 0.10.1 for a charged supercell's images", "known_error": "Our only tests on magnets were ten lines of Fe, Co, Ni, NiO, Co₃Sn₂S₂, CuBi₂O₄ and VN (to which r²SCAN gives moments), of which divalent Cu's lay 1.5 eV below the measured one, and the others from 0.7 below to 0.4 above, while in ionic oxides without moments most lines were about 1 eV too high."}, "notes": ["The spins were started in the crystal's antiferromagnetic order. The reference, silicon, is calculated with no moments allowed, so any shift includes what the moments themselves do.", "The hole leaves the supercell charged. The screening part includes a correction of +0.62 eV for its periodic images, with the electrons' permittivity of 3.2 to 4.0 that our DFT code gives in PBEsol+U.", "Where Si is bonded to oxygen or fluorine, as here, its line is less sure than usual. In our tests on oxides, a second code's shifts differed from VASP's by 0.3 to 0.5 eV.", "Counted from the valence band's top, as the known error's measurements of such crystals are too, a shift tells as much of that top as of the atom's charge. Counted from the Fermi level, as most spectra are, the line would lie higher by up to that top's real distance from the conduction band. The top is r²SCAN's, whose error differs between kinds of state, so a small shift between two crystals with unlike tops may be the functional's.", "The reference is counted from its valence band's top, so the shift is higher than it would be from its Fermi level, by up to its gap. The reference's hole is corrected for its periodic images, and that is subtracted with it.", "A positive shift is a higher binding energy than the reference's. The initial-state part is from the level's depth in the ground state, and the screening part is positive where the hole is screened less well than in the reference. Satellites, vibrations and surfaces are left out.", "The level's depth is from the crystal's own cell, and the screening part from two runs of the supercell with the same settings, with the hole and without. There the hole's atom is a species of its own, and the others may have softer PAW files.", "The reference was calculated at its measured structure.", "The remaining notes are on the crystal's structure and ground state.", "A non-collinear magnetic order, of which none was calculated, may be lower.", "Without a U, the gap in r²SCAN+rVV10 of a compound with moments on an open d shell can be several times too narrow.", "r²SCAN+rVV10 can choose the wrong magnetic order, or give one to a crystal that really has none."], "values": {"binding_energy_from_the_valence_band_top_eV": 101.01, "binding_energy_shift_eV": 2.22, "initial_state_part_eV": 0.16, "screening_part_eV": 2.06, "counted_from": "the valence band's top", "reference_counted_from": "the valence band's top"}, "structure": {"cell": {"a": 8.578, "b": 2.833, "c": 4.613}, "sites": [["Cu", "2a", 0, 0, 0], ["Si", "2f", 0.25, 0.5, 0.4125], ["O", "2e", 0.25, 0, 0.6014], ["O", "4j", 0.0937, 0.5, 0.2165]], "relaxed_in": "r²SCAN+rVV10", "starting_structure": "a calculated one from the Materials Project"}, "ground_state": {"method": "r²SCAN+rVV10", "program": "our DFT code", "energy_above_hull_meV_per_atom": 56, "magnetic_order": "antiferromagnetic"}, "notes_on_the_results": {"notes": ["The remaining notes are on the crystal's structure and ground state.", "An estimate puts this formula's other structure higher. It rests on a stored DFT result in our DFT code's r²SCAN, shifted by a fit to the scale of our DFT code's r²SCAN+rVV10. Only the shift depends on a structure that a learned potential relaxed."]}, "run_times": {"this_property": ["Our DFT code, PBEsol+U DFPT permittivity and Born charges with their ground state (40 atoms, 48 k-points, 4×4×4 k-mesh for the field's response in a reduced basis, spin-polarised): 6.7 min on 32 vCPUs (AMD EPYC).", "pydefect, image-charge correction, 2 runs: 2 s each on 4 vCPUs (AMD EPYC).", "Our DFT code, r²SCAN DFPT permittivity and Born charges with their ground state (2 atoms, 9×9×9 k-mesh, further k-points of its own for the field's response): 3 s on 4 vCPUs (AMD EPYC).", "Its runs, timed or not, include those on its reference."]}}